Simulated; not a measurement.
{"property": "hyperfine couplings of a paramagnetic defect, as ESR and ENDOR would see them", "host": "silicon", "formula": "Si", "defect": "Al on a site of Si next to Ga on a site of Si", "symbol": "Al_Si–Ga_Si", "charge": -1, "spin_S": "1/2", "method": "Every coupling is calculated by DFT, and not measured, in the plane-wave PAW program VASP 6.6.1 (a patched build), with the tensors as in Szász, Hornos, Marsman and Gali (Phys. Rev. B 88, 075202). Each is under its method's name: the screened hybrid HSE06; DD-PBE0, an unscreened hybrid with a share of 1/ε∞ = 0.089 of exact exchange (with ε∞ from HSE06 in our DFT code); the meta-GGA r²SCAN; or the GGA PBEsol. With less exact exchange a trapped carrier tends to spread further. The cell has 216 sites, on r²SCAN's lattice from our DFT code, with the Γ point alone, a cutoff of 280 eV and the PAW files Al_GW, Ga_GW and Si_GW. The starting structure and the spin came from an earlier search over sites, shapes and spins, in r²SCAN and HSE06 in our DFT code. HSE06 relaxed it at that spin, aiming at forces under 0.05 eV/Å. Each method was then made self-consistent at that one structure and spin, from HSE06's orbitals. To show the one k-point's error, which is probably smaller in the hybrids, PBEsol was also run on a 2×2×2 Monkhorst–Pack mesh. It leaves out the frozen core's polarisation at Al, Ga and Si. No quadrupole coupling is given for Ga, as the field gradient there depends too much on the PAW file or on spin–orbit coupling. The calculation is scalar-relativistic, with no spin–orbit coupling, and so has no g shift and no orbital term. It has no vibrations either. Nuclear spins, moments and abundances are from EasySpin's table, after Stone (IAEA INDC(NDS)-0658 and 0650).", "lab_check": "For nuclei other than transition-metal guests' own, the method passed its check against 73 measured couplings of 45 centres: HSE06's median error in a coupling's size was 7%, with 65 within 30%. DD-PBE0's was 7%, r²SCAN's 10% and PBEsol's 19%. HSE06's median error in 16 measured quadrupole couplings' sizes was 8%, and 58 of 71 centres had the point group of their source's model. Signs weren't checked, and many of the measured values were read from abstracts or from others' tables. Another 8 measured centres have no finished calculation.", "known_error": "In tests in HSE06 on a few centres, the largest coupling of the atom with the most spin changed by up to 7% in a cell twice as large (5 centres, in SiC, AlN, Si₃N₄ and HfO₂), by up to 3% with a higher cutoff and finer grids (9 centres), and by under 1% when relaxed further (10). In the first two of those tests, weaker couplings changed by up to 11% and 6%. All of those were at the Γ point. For five more centres in smaller cells of InGaZnO₄, In₂O₃ and ZnO, three of them at a mean-value point, the higher cutoff and finer grids changed none by over 4%. In narrower gaps the spin reaches further, and the errors are larger: for Se⁺ in Si, in PBEsol, 512 sites on a mesh changed the nearest Si's coupling by about 20%, and a weaker one by over a factor of two. Each PAW file was tested on a few small radicals or free ions, against all-electron X2C in PySCF in the same functional, with the coupling's operator by our own code. Each isotope below has VASP's error in a for the worst test with s-like spin, and for the worst with pure p or d spin, whose a comes from polarisation alone, where there was such a test. Those errors are percentages of the all-electron HSE06 value, and a positive one lies on the side away from zero. With p or d spin, much of r²SCAN's and PBEsol's difference from HSE06 in a is this error in the core's treatment, so b and the atoms' spins compare the functionals more fairly. The field gradients weren't tested in that way. Quadrupole couplings of B, Zn, Ga, Ge and In may be somewhat off. Searching 61 defects again, with three times the random moves, found a lower state at 7 of their 183 stable charges (4%).", "definitions": "Couplings are for H = S·A·I, with the state's whole spin S, and include the sign of the isotope's magnetic moment. The isotropic part a is the contact term. The axial part b is half of the dipolar principal value of largest size, so an axial tensor has a + 2b along its axis and a − b across it. At g = 2, 28.0 MHz splits a line by 1 mT. Vzz is the electric field gradient's principal value of largest size, and η is |Vxx − Vyy|/|Vzz|. In the methods other than HSE06, b and Vzz are from the principal values whose axes lie nearest to HSE06's. An atom's spin is the net spin, in electrons, of all the space that is nearer to it than to any other atom, so a vacancy's is shared among its neighbours. The parts by angular momentum are those within its PAW sphere, which misses much of a diffuse orbital and can take in some of a neighbour's. Places are in Å from the defect's middle. They and the axes are in the Cartesian frame of the primitive cell below. A small v is a vacancy.", "notes": ["The quadrupole coupling of Al may be somewhat too small, through its PAW file."], "structure_in_HSE06": {"in_words": "One Al lies on a 4-fold site of Si, with 3 Si at 2.41 Å and 1 Ga at 2.60 Å. One Ga lies on a 4-fold site of Si, with 3 Si at 2.37 Å and 1 Al at 2.60 Å. Those two atoms are 2.60 Å apart.", "atoms_as_element_x_y_z_spin": ["Al -0.75 0.75 0.75 0.25", "Ga 0.75 -0.75 -0.75 0.28", "Si 2.04 0.77 -2.04 0.03", "Si -0.78 -2.03 -2.03 0.03", "Si 2.03 -2.03 0.78 0.03", "Si -2.10 -0.72 2.10 0.03", "Si -2.10 2.10 -0.72 0.03", "Si 0.72 2.10 2.10 0.03"]}, "spin_on_all_atoms_by_element": {"HSE06": {"Al": 0.26, "Ga": 0.28, "Si": 0.47}, "DD-PBE0": {"Al": 0.23, "Ga": 0.25, "Si": 0.52}, "r²SCAN": {"Al": 0.24, "Ga": 0.26, "Si": 0.5}, "PBEsol": {"Al": 0.2, "Ga": 0.22, "Si": 0.58}, "PBEsol on the mesh": {"Al": 0.21, "Ga": 0.22, "Si": 0.57}}, "isotopes": {"⁶⁹Ga": {"I": "3/2", "γ/2π_MHz/T": 10.248, "Q_barn": 0.171, "natural_abundance_percent": 60.108, "tests_on_radicals": {"with s-like spin": {"all_electron_a_in_HSE06_MHz": 1783, "VASP's_error_percent": {"HSE06": 1, "r²SCAN": -4, "PBEsol": 1}}, "with pure p spin": {"all_electron_a_in_HSE06_MHz": -310, "VASP's_error_percent": {"HSE06": 6, "r²SCAN": 39, "PBEsol": 2}}, "VASP's_error_in_b_in_HSE06_percent": 3}}, "²⁷Al": {"I": "5/2", "γ/2π_MHz/T": 11.103, "Q_barn": 0.1466, "natural_abundance_percent": 100.0, "tests_on_radicals": {"with s-like spin": {"all_electron_a_in_HSE06_MHz": 640, "VASP's_error_percent": {"HSE06": -1, "r²SCAN": -5, "PBEsol": 0}}, "with pure p spin": {"all_electron_a_in_HSE06_MHz": -118, "VASP's_error_percent": {"HSE06": 4, "r²SCAN": 11, "PBEsol": -4}}, "VASP's_error_in_b_in_HSE06_percent": 0}}, "²⁹Si": {"I": "1/2", "γ/2π_MHz/T": -8.465, "natural_abundance_percent": 4.6832, "tests_on_radicals": {"with s-like spin": {"all_electron_a_in_HSE06_MHz": -416, "VASP's_error_percent": {"HSE06": 1, "r²SCAN": -5, "PBEsol": 2}}, "with pure p spin": {"all_electron_a_in_HSE06_MHz": -145, "VASP's_error_percent": {"HSE06": 3, "r²SCAN": -15, "PBEsol": 8}}, "VASP's_error_in_b_in_HSE06_percent": -1}}}, "about_the_shells": "No symmetry was imposed on the runs. The approximate point group has those of the crystal's operations that keep the nearby atoms within 0.07 Å (0.2 Å in a flexible network, if its bonds match), and the main spins and their couplings within 15%, in HSE06 or on a mesh if one was run. Spins and tensors are averaged over it, since the supercell and its k-point often have less symmetry than the defect. Where they split like nuclei by more than that, the group found is too low. A shell is the nuclei of one element that lie about as far from the defect's middle and whose principal values match within about 5% of the largest, by symmetry or by chance. Its values are their mean, and its place, neighbours and axis are those of one of them. Only the defect's own atoms, those with the most spin and the most strongly coupled are given, and none that lies nearly as close to the defect's image in the next cell. The values are for one frozen structure, whose spin can be gathered on fewer atoms than ESR finds. A real centre that hops or tunnels between like distortions shows their average, and one on another of the host's sites may differ.", "approximate_point_group": "C3v", "shells": [{"nucleus": "⁶⁹Ga", "count": 1, "role": "the defect's own and the one with the most spin in HSE06", "place_Å": "0.75 -0.75 -0.75", "neighbours": "3 Si at 2.37 Å and 1 Al at 2.60 Å", "spin_on_each_atom": {"HSE06": 0.279, "DD-PBE0": 0.251, "r²SCAN": 0.262, "PBEsol": 0.218, "PBEsol on the mesh": 0.223}, "spin_in_its_sphere_in_HSE06": {"s": 0.006, "p": 0.223, "d": 0.013}, "isotropic_a_MHz": {"DD-PBE0": 3.5, "PBEsol": 23.4, "PBEsol on the mesh": 19.9}, "axial_b_MHz": {"HSE06": 87.7, "DD-PBE0": 79.7, "r²SCAN": 85.3, "PBEsol": 69.1, "PBEsol on the mesh": 70.3}, "principal_values_in_HSE06_MHz": [190, -73.5, -73.5], "axis_of_b_in_HSE06": "0.58 -0.58 -0.58"}, {"nucleus": "²⁷Al", "count": 1, "role": "the defect's own", "place_Å": "-0.75 0.75 0.75", "from_the_nearest_atom_with_the_most_spin_Å": 2.6, "neighbours": "3 Si at 2.41 Å and 1 Ga at 2.60 Å", "spin_on_each_atom": {"HSE06": 0.255, "DD-PBE0": 0.233, "r²SCAN": 0.239, "PBEsol": 0.201, "PBEsol on the mesh": 0.21}, "spin_in_its_sphere_in_HSE06": {"s": 0.007, "p": 0.079, "d": 0.005}, "isotropic_a_MHz": {"HSE06": 53.0, "DD-PBE0": 48.0, "r²SCAN": 67.1, "PBEsol": 51.4, "PBEsol on the mesh": 53.8}, "axial_b_MHz": {"HSE06": 30.8, "DD-PBE0": 28.3, "r²SCAN": 29.4, "PBEsol": 24.2, "PBEsol on the mesh": 25.0}, "principal_values_in_HSE06_MHz": [115, 22.2, 22.2], "axis_of_b_in_HSE06": "0.58 -0.58 -0.58", "quadrupole_coupling_eQVzz/h_MHz": {"HSE06": 12.0, "DD-PBE0": 11.0, "r²SCAN": 11.1, "PBEsol": 9.82, "PBEsol on the mesh": 10.6}, "η_in_HSE06": 0.0}, {"nucleus": "²⁹Si", "count": 3, "place_Å": "3.38 -0.62 -3.38", "from_the_nearest_atom_with_the_most_spin_Å": 3.71, "neighbours": "4 Si at 2.35 to 2.36 Å", "spin_on_each_atom": {"HSE06": 0.031, "DD-PBE0": 0.031, "r²SCAN": 0.032, "PBEsol": 0.031, "PBEsol on the mesh": 0.032}, "spin_in_its_sphere_in_HSE06": {"s": 0.002, "p": 0.011, "d": 0.001}, "isotropic_a_MHz": {"HSE06": -20.6, "DD-PBE0": -18.9, "r²SCAN": -23.2, "PBEsol": -17.9, "PBEsol on the mesh": -21.8}, "axial_b_MHz": {"HSE06": -4.01, "DD-PBE0": -4.07, "r²SCAN": -4.15, "PBEsol": -3.97, "PBEsol on the mesh": -3.9}, "principal_values_in_HSE06_MHz": [-28.6, -16.9, -16.2], "axis_of_b_in_HSE06": "0.58 -0.57 -0.58"}, {"nucleus": "²⁹Si", "count": 3, "place_Å": "-3.43 3.43 0.69", "from_the_nearest_atom_with_the_most_spin_Å": 6.09, "neighbours": "4 Si at 2.35 to 2.36 Å", "spin_on_each_atom": {"HSE06": 0.024, "DD-PBE0": 0.025, "r²SCAN": 0.026, "PBEsol": 0.026, "PBEsol on the mesh": 0.026}, "spin_in_its_sphere_in_HSE06": {"s": 0.002, "p": 0.01, "d": 0.001}, "isotropic_a_MHz": {"PBEsol": -12.8, "PBEsol on the mesh": -17.3}, "axial_b_MHz": {"HSE06": -3.35, "DD-PBE0": -3.48, "r²SCAN": -3.53, "PBEsol": -3.53, "PBEsol on the mesh": -3.26}, "principal_values_in_HSE06_MHz": [-21.5, -11.7, -11.3], "axis_of_b_in_HSE06": "0.59 -0.59 -0.55"}, {"nucleus": "²⁹Si", "count": 3, "place_Å": "-2.10 -0.72 2.10", "from_the_nearest_atom_with_the_most_spin_Å": 4.04, "neighbours": "3 Si at 2.34 to 2.35 Å and 1 Al at 2.41 Å", "spin_on_each_atom": {"HSE06": 0.025, "DD-PBE0": 0.026, "r²SCAN": 0.025, "PBEsol": 0.026, "PBEsol on the mesh": 0.026}, "spin_in_its_sphere_in_HSE06": {"s": 0.001, "p": 0.007, "d": 0.002}, "isotropic_a_MHz": {"HSE06": -9.67, "DD-PBE0": -8.14, "r²SCAN": -13.5, "PBEsol": -7.09, "PBEsol on the mesh": -8.07}, "axial_b_MHz": {"HSE06": -2.7, "DD-PBE0": -2.71, "r²SCAN": -2.67, "PBEsol": -2.7, "PBEsol on the mesh": -2.5}, "principal_values_in_HSE06_MHz": [-15.1, -7.29, -6.65], "axis_of_b_in_HSE06": "0.67 0.31 -0.67"}, {"nucleus": "²⁹Si", "count": 3, "place_Å": "4.74 -4.74 0.71", "from_the_nearest_atom_with_the_most_spin_Å": 5.83, "neighbours": "4 Si at 2.35 to 2.36 Å", "spin_on_each_atom": {"HSE06": 0.013, "DD-PBE0": 0.014, "r²SCAN": 0.014, "PBEsol": 0.014, "PBEsol on the mesh": 0.015}, "spin_in_its_sphere_in_HSE06": {"s": 0.001, "p": 0.005}, "isotropic_a_MHz": {"HSE06": -9.23, "DD-PBE0": -8.98, "r²SCAN": -10.8, "PBEsol": -9.76, "PBEsol on the mesh": -11.3}, "axial_b_MHz": {"HSE06": -1.74, "DD-PBE0": -1.79, "r²SCAN": -1.81, "PBEsol": -1.79, "PBEsol on the mesh": -1.61}, "principal_values_in_HSE06_MHz": [-12.7, -7.65, -7.33], "axis_of_b_in_HSE06": "0.63 -0.63 0.44"}, {"nucleus": "²⁹Si", "count": 3, "place_Å": "2.03 -2.03 0.78", "from_the_nearest_atom_with_the_most_spin_Å": 2.37, "neighbours": "3 Si at 2.34 to 2.36 Å and 1 Ga at 2.37 Å", "spin_on_each_atom": {"HSE06": 0.029, "DD-PBE0": 0.029, "r²SCAN": 0.027, "PBEsol": 0.03, "PBEsol on the mesh": 0.03}, "spin_in_its_sphere_in_HSE06": {"s": 0.001, "p": 0.007, "d": 0.003}, "isotropic_a_MHz": {"PBEsol": -2.81, "PBEsol on the mesh": -5.0}, "axial_b_MHz": {"HSE06": -2.94, "DD-PBE0": -3.01, "r²SCAN": -2.91, "PBEsol": -3.0, "PBEsol on the mesh": -2.83}, "principal_values_in_HSE06_MHz": [-10.1, -1.77, -0.88], "axis_of_b_in_HSE06": "0.68 -0.68 0.29"}, {"nucleus": "²⁹Si", "count": 3, "place_Å": "-4.80 4.80 -0.65", "from_the_nearest_atom_with_the_most_spin_Å": 7.85, "neighbours": "4 Si at 2.35 to 2.36 Å", "spin_on_each_atom": {"HSE06": 0.01, "DD-PBE0": 0.01, "r²SCAN": 0.01, "PBEsol": 0.01, "PBEsol on the mesh": 0.011}, "spin_in_its_sphere_in_HSE06": {"s": 0.001, "p": 0.004}, "isotropic_a_MHz": {"PBEsol": -4.79, "PBEsol on the mesh": -7.68}, "axial_b_MHz": {"HSE06": -1.3, "DD-PBE0": -1.36, "r²SCAN": -1.35, "PBEsol": -1.38, "PBEsol on the mesh": -1.19}, "principal_values_in_HSE06_MHz": [-8.29, -4.48, -4.27], "axis_of_b_in_HSE06": "0.65 -0.65 0.40"}], "agreement_between_methods": {"about": "Each is against HSE06. The overlap is 1 − Σ|s − s′|/Σ(|s| + |s′|) over all atoms, and is 1 where their spins are the same. The counts and the mean are over the shells above that have a principal value of 5 MHz or more in HSE06, and the mean is of the changes' sizes, in the principal value whose axis lies nearest to that of HSE06's largest.", "DD-PBE0": {"overlap_of_the_atoms'_spins": 0.95, "shells_with_the_same_sign_of_a": "8 of 8", "same_strongest_shell": true, "mean_change_in_the_largest_principal_value_percent": 7}, "r²SCAN": {"overlap_of_the_atoms'_spins": 0.96, "shells_with_the_same_sign_of_a": "7 of 8", "same_strongest_shell": true, "mean_change_in_the_largest_principal_value_percent": 18}, "PBEsol": {"overlap_of_the_atoms'_spins": 0.89, "shells_with_the_same_sign_of_a": "8 of 8", "same_strongest_shell": true, "mean_change_in_the_largest_principal_value_percent": 11}}, "host_crystal": {"space_group": "Fd-3m", "primitive_cell_Å": ["0.0000 2.7221 -2.7221", "-2.7221 -2.7221 0.0000", "0.0000 2.7221 2.7221"], "supercell_matrix": [[-3, -6, -3], [-3, 0, 3], [-3, 0, -3]], "nearest_image_Å": 16.3}, "run_times": ["a rough start in PBEsol or PBEsol+U, an HSE06 relaxation, and the couplings in HSE06 and then in the three other methods, and in PBEsol on a mesh, in VASP (216 atoms): 1,803 s on 32 vCPUs (Intel Xeon)."]}